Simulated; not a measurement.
{"formula": "BaPd2As2", "space_group": "P4/nmm", "property": "relaxed structure and formation energy", "method": {"name": "r²SCAN", "program": "dft", "known_error": "On compounds other than oxides and halides in our tests, it missed measured formation enthalpies by 0.06 eV per atom and volumes by 1.6% on average. Its competing phases and elements may have used any of our builds. Put on one zero, their energies agreed within 0.13 meV per atom in nine of ten, but about one magnetic run in fifty ended in another state."}, "notes": ["A learned potential took the relaxation's first steps, and DFT finished it. No distortion of lower symmetry was looked for, except any that an order of spins or orbitals brings, so the crystal may be unstable against one.", "The hull is built from a list of measured and predicted phases of these elements, in the same method. Most of those were relaxed by a learned potential and then loosely by DFT, which in a few left the potential's cell as it was.", "In our tests the cohesive energies of 22 transition metals missed by 0.4 eV per atom on average, and a compound carries its elements' errors in proportion.", "The states at the Fermi level are averaged over about 0.1 eV.", "A label such as Pd1 counts that element's sites, in the structure's order.", "The formation energy is relative to bcc Ba, fcc Pd (ferromagnetic in r²SCAN, unlike the real metal; the moments lower that metal by about 10 meV per Pd atom) and black As (not its usual form)."], "structure": {"origin_choice": 2, "cell": {"a": 4.559, "c": 10.174}, "sites": [["Ba", "2c", 0.25, 0.25, 0.2516], ["Pd", "2a", 0.75, 0.25, 0], ["Pd", "2c", 0.25, 0.25, 0.6144], ["As", "2b", 0.75, 0.25, 0.5], ["As", "2c", 0.25, 0.25, 0.8753]], "relaxed_in": "r²SCAN", "before_relaxation": {"source": "a calculated one from the Open Quantum Materials Database", "space_group": "P4/nmm", "origin_choice": 2, "cell": {"a": 4.571, "c": 10.275}, "sites": [["Ba", "2c", 0.25, 0.25, 0.2509], ["Pd", "2a", 0.75, 0.25, 0], ["Pd", "2c", 0.25, 0.25, 0.6165], ["As", "2b", 0.75, 0.25, 0.5], ["As", "2c", 0.25, 0.25, 0.8751]]}}, "values": {"formation_energy_eV_per_atom": -0.836, "energy_above_hull_meV_per_atom": 16, "cohesive_energy_eV_per_atom": 4.03, "band_gap_eV": 0.0, "states_at_fermi_level_per_eV_per_atom": 0.56, "unenhanced_sommerfeld_coefficient_mJ_per_K2_per_mol_of_atoms": 1.33, "density_g_per_cm3": 7.85, "volume_Å3_per_atom": 21.15, "magnetic_order": "none", "dimensions_of_bonding": 3, "is_polar": false, "nearest_neighbours_Å": {"Pd–As": 2.56, "Ba–As": 3.4}, "neighbours": {"Ba": "8 As (4 at 3.40 and 4 at 3.47 Å) and 8 Pd (4 at 3.43 and 4 at 3.50 Å) [1 more As at 3.83 Å]", "Pd1": "4 As at 2.61 Å [PdAs₄ tetrahedron, angles 104 to 122°]", "Pd2": "5 As (4 at 2.56 and 1 at 2.65 Å) [distorted PdAs₅ square pyramid]", "As1": "4 Pd at 2.56 Å and 4 Ba at 3.40 Å", "As2": "5 Pd (4 at 2.61 and 1 at 2.65 Å) and 4 Ba at 3.47 Å"}, "shortest_distances_of_other_pairs_Å": {"Pd–Pd": 3.22}, "lowest_mixture_of_other_formulas": [{"formula": "BaPd5As3", "space_group": "Cmcm", "share_of_atoms": 0.4, "formation_energy_eV_per_atom": -0.675, "structure_is_from": "Alexandria"}, {"formula": "BaPdAs2", "space_group": "Cmcm", "share_of_atoms": 0.356, "formation_energy_eV_per_atom": -0.924, "structure_is_from": "the Materials Project"}, {"formula": "Ba3Pd4As4", "space_group": "Pmmm", "share_of_atoms": 0.244, "formation_energy_eV_per_atom": -0.976, "structure_is_by_analogy": true}], "energy_above_that_mixture_meV_per_atom": 1}, "measured": ["Measured on BaPd2As2 (P4/mmm): Sommerfeld coefficient 0.958 mJ/(K² mol of atoms) (from 0.45 to 5 K, from the heat capacity, on a single crystal).", "Measured on BaPd2As2 (P4/mmm): band gap 0 eV (a metal, no gap)."], "notes_on_the_results": {"notes": ["Through its 8 As, Ba shares faces with 4 Ba and 5 Pd, edges with 4 Ba and 4 Pd, and corners with 4 Ba and 12 Pd. Through its 4 As, Pd1 shares edges with 4 Ba and 4 Pd, and corners with 8 Ba and 8 Pd (Pd–As–Pd 119 to 122°). Through its 5 As, Pd2 shares faces with 5 Ba, edges with 4 Pd, and corners with 4 Ba and 8 Pd (Pd–As–Pd 119 to 126°).", "The crystal lies 16 meV per atom above another structure of this formula, one from the Materials Project in space group I4/mmm. That structure has a formation energy of −0.852 eV per atom and 21.2 Å³ per atom, and is listed with 10 atoms in its primitive cell. On its own mesh of k-points, that structure's gap is zero in r²SCAN.", "The relaxed crystal is itself among the listed phases, one built by analogy with a form of BaPd₂Sb₂.", "No lower state came from starting with parallel or opposed spins."]}, "run_times": {"relaxation_and_ground_state": ["The learned potential PET-MAD, first guess at the structure, which DFT may not use (10 atoms): 9 s on 4 vCPUs (Intel Xeon).", "r²SCAN single point, 8 runs: from 11 s (10 atoms, 144 k-points, light settings) to 48 s (20 atoms, 72 k-points, spin-polarised, light settings) on 4 vCPUs (Intel Xeon), summing to 2.9 min.", "r²SCAN single point, 2 runs (20 atoms, 72 k-points, spin-polarised, light settings): 24 to 30 s each on 16 vCPUs (Intel Xeon).", "r²SCAN relaxation, 2 runs (10 atoms, 5 steps): 8 s (432 k-points) and 10 s (192 k-points) on 16 vCPUs (Intel Xeon).", "r²SCAN single point with band energies (10 atoms, 216 k-points, bands at 121 k-points): 17 s on 16 vCPUs (Intel Xeon).", "Together these used 36 vCPU-minutes."]}}